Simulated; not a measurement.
{"formula": "LiPdGaF6", "space_group": "P-31c", "property": "lattice thermal conductivity", "of": {"temperature_K": 600}, "method": {"name": "the phonons' Boltzmann equation with three-phonon, four-phonon and isotope scattering but none by spins, and wave-like tunnelling between branches, on forces from r²SCAN", "program": "The DFT code, phono3py 4.13 and FourPhonon 1.3, with our own scripts for the force constants", "known_error": "In our test of r²SCAN near 300 K on 7 crystals with such strongly damped phonons, it was typically a factor of 1.4 from the measured value, and mostly too low. None of those was a metal or a magnet, or held hydrogen."}, "notes": ["The crystal is taken as perfectly ordered, and any mixing of its elements on one kind of site, as in a solid solution, would usually lower the conductivity, and greatly if their masses differ widely.", "The conductivity is a mean over directions, for the perfect lattice as it is at 0 K, whether or not that survives to this temperature.", "The force constants were fitted to the forces in 78 randomly displaced supercells, with Born charges found by perturbation theory with PBEsol+U, on the crystal as relaxed in that, with a U of 3.5 eV on Pd.", "The forces are those of the antiferromagnetic state that was calculated, at 0 K. Heat that the spins carry is left out, and so is their scattering of phonons. That scattering would lower the lattice's part, above all where the spins are disordered. In our test at 300 K, MnF₂, MnO and MnTe, and NiO and Fe₂O₃ with a U, came out at 0.7 to 1.4 times their measured conductivities, but Cr₂O₃ at 3.4 times.", "The strongest bonds set the cubic forces' share, which says little of a loosely held atom.", "The carriers' medians are weighted by the heat that each mode carries, and that of the free path needn't be the product of the other two. These medians follow whichever modes still carry the heat, so more scattering can raise them.", "Branches are counted from the lowest at each wavevector.", "The phonons' mesh has 405 wavevectors, and a listed mode's share of the heat is that of all its equivalent wavevectors together. The modes nearest Γ also stand for the longer waves that the mesh misses, so their shares, and those of the lowest frequencies, depend on the mesh.", "Tunnelling between branches is in the conductivity, and is left out of the shares of the heat and of the medians.", "The heat capacity and the diffusivity too are the vibrations' alone.", "Wavevectors q are in the reciprocal axes of the conventional cell.", "The remaining notes are on the crystal's structure and ground state.", "r²SCAN can choose the wrong magnetic order, or give one to a crystal that really has none."], "caution": "Some of these results are doubtful; see the notes after them.", "values": {"conductivity_W_per_m_K": 2.9, "conductivity_by_axis_W_per_m_K": {"a": 2.9, "b": 2.9, "c": 2.9}, "isotopically_pure_conductivity_W_per_m_K": 2.9, "conductivity_in_100_nm_grains_W_per_m_K": 2.4, "frequency_below_which_heat_is_carried_in_100_nm_grains_cm-1": {"50%": 63, "90%": 140}, "percent_of_heat_by_the_lowest_three_branches_in_100_nm_grains": 70, "lattice_thermal_diffusivity_mm2_per_s": 0.83, "isochoric_heat_capacity_MJ_per_m3_K": 3.47, "heat_carriers": {"median_free_path_nm": 16, "median_speed_km_per_s": 2.8, "median_lifetime_ps": 4.5, "percent_of_heat_capacity_that_carries_half_the_heat": 0.82}, "frequency_below_which_heat_is_carried_cm-1": {"50%": 59, "90%": 126}, "percent_of_heat_by_frequency_cm-1": {"0 to 40": 27, "40 to 60": 24, "60 to 80": 21, "80 to 100": 13, "100 to 120": 5, "120 to 140": 3, "140 to 160": 2, "160 to 180": 1, "180 to 200": 0, "over 200": 5}, "percent_of_heat_by_branch": {"1": 27, "2": 27, "3": 21, "4": 7, "5": 5, "6": 2, "7 to 54": 11}, "modes_that_carry_the_most_heat": [{"branch": 2, "at": "q = (1/9, 0, 1/5)", "equivalent_wavevectors": 12, "frequency_cm-1": 33, "speed_km_per_s": 3.7, "lifetime_ps": 12, "percent_of_heat": 6.3}, {"branch": 1, "at": "q = (1/9, 0, 1/5)", "equivalent_wavevectors": 12, "frequency_cm-1": 27, "speed_km_per_s": 2.6, "lifetime_ps": 18, "percent_of_heat": 5.0}, {"branch": 3, "at": "q = (1/9, 0, 0)", "equivalent_wavevectors": 6, "frequency_cm-1": 44, "speed_km_per_s": 5.0, "lifetime_ps": 7.8, "percent_of_heat": 4.8}, {"branch": 2, "at": "q = (1/9, 0, 0)", "equivalent_wavevectors": 6, "frequency_cm-1": 31, "speed_km_per_s": 3.5, "lifetime_ps": 14, "percent_of_heat": 4.2}, {"branch": 3, "at": "q = (1/9, 0, 1/5)", "equivalent_wavevectors": 12, "frequency_cm-1": 60, "speed_km_per_s": 5.2, "lifetime_ps": 3.7, "percent_of_heat": 3.9}, {"branch": 3, "at": "q = (0, 0, 1/5)", "equivalent_wavevectors": 2, "frequency_cm-1": 34, "speed_km_per_s": 4.6, "lifetime_ps": 22, "percent_of_heat": 3.5}, {"branch": 1, "at": "q = (1/9, 0, 0)", "equivalent_wavevectors": 6, "frequency_cm-1": 20, "speed_km_per_s": 2.4, "lifetime_ps": 19, "percent_of_heat": 2.7}, {"branch": 1, "at": "q = (1/9, 0, 2/5)", "equivalent_wavevectors": 12, "frequency_cm-1": 41, "speed_km_per_s": 2.8, "lifetime_ps": 9.0, "percent_of_heat": 2.2}], "heat_capacity_weighted_anharmonic_linewidth_percent_of_frequency": 7.6, "cubic_forces_at_classical_thermal_displacements_percent_of_harmonic": 29, "four_phonon_percent_of_heat_carrying_phonons_scattering": 12, "tunnelling_percent_of_conductivity": 20}, "structure": {"cell": {"a": 5.056, "c": 9.228}, "sites": [["Li", "2c", "1/3", "2/3", 0.25], ["Pd", "2b", 0, 0, 0], ["Ga", "2d", "2/3", "1/3", 0.25], ["F", "12i", 0.0149, 0.3622, 0.6364]], "relaxed_in": "r²SCAN", "starting_structure": "a calculated one from the Materials Project"}, "ground_state": {"method": "r²SCAN", "program": "dft", "energy_above_hull_meV_per_atom": 0, "magnetic_order": "antiferromagnetic"}, "notes_on_the_results": {"notes": ["The conductivity would be 11% higher without four-phonon scattering, and unchanged in the relaxation-time approximation.", "Our own correction for the longest sound waves, which phono3py's mesh samples poorly, gives 11% of the conductivity.", "The grains' walls are taken to scatter every phonon. The conductivity in grains includes 0.58 W/(m K) of tunnelling, which was calculated again with the walls' scattering added to the modes' widths.", "Tunnelling isn't calculated again for the mean values without four-phonon scattering and with one isotope of each element, but is held at 0.58 W/(m K).", "By the fitted force constants, the lowest optical mode at Γ is 107 cm⁻¹, moving the atoms mostly perpendicular to c, with 59% of its kinetic energy on F and 38% on Ga; and the lowest mode of the waves that double the cell, at A, is 59 cm⁻¹, moving the atoms mostly perpendicular to c, with 41% of its kinetic energy on F, 33% on Pd and 24% on Ga. A mode can be low because its atoms are heavy, so these shares needn't show which atom is held most loosely.", "At 600 K its phonons are strongly damped. Heat then also shifts their frequencies, which is left out, and can change the value by a third or more.", "A separate calculation of its harmonic spectrum, by frozen waves, found no imaginary mode at its own wavevectors.", "The remaining notes are on the crystal's structure and ground state.", "Without a U, the gap in r²SCAN of a compound with moments on an open d shell can be several times too narrow."]}, "run_times": {"this_property": ["Drawing of randomly displaced supercells: 2 s on 4 vCPUs (Intel Xeon).", "r²SCAN single point, 82 runs (spin-polarised): from 10 s (54 atoms, 6 k-points) to 39 s (90 atoms, 6 k-points) on 16 vCPUs (AMD EPYC), summing to 27 min.", "PBEsol+U single point (18 atoms, 48 k-points, spin-polarised): 11 s on 4 vCPUs (AMD EPYC).", "PBEsol+U single point (18 atoms, 256 k-points, spin-polarised): 11 s on 16 vCPUs (AMD EPYC).", "PBEsol+U relaxation (18 atoms, 48 k-points, spin-polarised, 5 steps): 10 s on 16 vCPUs (AMD EPYC).", "PBEsol+U single point with band energies, 2 runs (18 atoms, 256 k-points, spin-polarised): 17 s (bands at 73 k-points) and 17 s (bands at 67 k-points) on 16 vCPUs (AMD EPYC).", "PBEsol+U DFPT permittivity and Born charges with their ground state (18 atoms, 75 k-points, further k-points of its own for the field's response, spin-polarised): 24 s on 16 vCPUs (AMD EPYC).", "phono3py and FourPhonon, phonon Boltzmann transport with three-phonon scattering and randomly sampled four-phonon processes, after a fit of force constants to given forces (18 atoms, 405 three-phonon q-points): 3.5 min on 16 vCPUs (AMD EPYC).", "Together these used 8.5 vCPU-hours."]}}